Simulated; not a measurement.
{"formula": "SrAtF", "space_group": "P4/nmm", "property": "spin–orbit splittings at the band edges", "method": {"name": "r²SCAN with spin–orbit coupling", "program": "dft", "known_error": "In our tests on 11 semiconductors with no atom heavier than tellurium, r²SCAN's split-off energies were typically 5% under the measured ones (in Carrier and Wei, arXiv:cond-mat/0403409), while its gaps are usually too narrow, and its spin splittings have had only one test against measurement (Sakano et al., arXiv:1205.3005)."}, "notes": ["The bands, and so the gap, were made self-consistent with spin–orbit coupling, with no atom moved.", "The crystal has an inversion, which with time reversal keeps every level twofold, so no band's spins are split.", "The remaining notes are on the crystal's structure and ground state.", "Nearly all the compounds of At from which the hull is built are copies of like elements' compounds, so a missing competing phase is likelier than usual.", "Spin–orbit coupling, left out unless a result names it, is strong in At. In our r²SCAN tests it raised four astatides' formation energies by 0.2 eV per At atom, lowered KAtF₄'s by as much, and narrowed the astatides' gaps by up to 0.9 eV.", "The gap in r²SCAN+rVV10 is typically 20 to 30% too narrow, by our tests.", "With spin–orbit coupling a gap in r²SCAN+rVV10 is usually too narrow, so it needn't be nearer the real one than the gap without."], "structure": {"origin_choice": 2, "cell": {"a": 4.281, "c": 9.205}, "sites": [["Sr", "2c", 0.25, 0.25, 0.1412], ["At", "2c", 0.25, 0.25, 0.67], ["F", "2a", 0.75, 0.25, 0]], "relaxed_in": "r²SCAN+rVV10", "starting_structure": "a guess, made by putting other elements into another crystal's structure, with its cell estimated from like compounds, by learned potentials and a fit to DFT's volumes"}, "values": {"r²SCAN_gap_without_the_coupling_eV": 3.98, "r²SCAN_gap_with_the_coupling_eV": 3.11, "valence_top_at": "Γ", "conduction_bottom_at": "Γ", "valence_spin_splitting_meV": 0, "valence_spin_splitting_coefficient_α_eV_Å": 0, "conduction_spin_splitting_meV": 0, "conduction_spin_splitting_coefficient_α_eV_Å": 0}, "ground_state": {"method": "r²SCAN+rVV10", "program": "dft", "energy_above_hull_meV_per_atom": 0, "magnetic_order": "none"}, "notes_on_the_results": {"notes": ["Without the coupling, neither edge is a threefold level that lies clear of the other bands, so no split-off energy is given."]}, "run_times": {"this_property": ["r²SCAN single point, 2 runs (6 atoms): 6 s (216 k-points) and 8 s (64 k-points) on 4 vCPUs.", "r²SCAN single point with band energies, 2 runs (6 atoms, 64 k-points): 6 s (bands at 59 k-points) and 7 s (bands at 10 k-points) on 4 vCPUs.", "r²SCAN+SOC single point with band energies (6 atoms, 64 k-points, with a search for the band edges over many further k-points): 21 s on 16 vCPUs (AMD EPYC).", "Together these used 7.4 vCPU-minutes."]}}